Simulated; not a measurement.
{"formula": "Mn3Ni20P6", "space_group": "Fm-3m", "property": "orbital make-up of the electronic states", "method": {"name": "r²SCAN, with Löwdin's projections of the states", "program": "our DFT code", "known_error": "In our tests on 61 crystals, our DFT code and VASP agreed within 0.05 eV on a centre and 1 point on a share nine times in ten, but another choice of orbitals often changes a share by 10 to 60% of itself, and typically moves a centre by 0.1 eV, or by 0.3 for an early metal's d and 0.7 for a metal's p."}, "notes": ["Our DFT code projects the states on free atoms' orbitals, made orthogonal by Löwdin's method, and our own script averages over energy, so counts and shares are approximate.", "A shell's centre is the mean energy of the middle 80% of its filled states, over all its element's atoms, and its marks are the means around their 10% and 90% points. Its count includes its share of the bonds, so a formally empty shell has one too.", "Energies are from the Fermi level, and states are counted down to −12 eV, or −17 for P 3p. A shell may have gaps between its marks, so its centre is a mean and needn't be a level. Weight in a distant band can pull a mark far out, and the centre too.", "Densities of states are of both spins, and are converged to about 5%, except beside narrow peaks and in dips. Those at the Fermi level are averaged over about 0.1 eV, so beside a steep edge they take in its tail.", "The rest of the states lies in shells that aren't named, such as most elements' outer s, or in no orbital, as between the atoms. Most metals' empty p shells aren't projected on, so their neighbours' counts and shares take in part of that weight.", "The remaining notes are on the crystal's structure and ground state.", "r²SCAN can give a metal moments that are too large, or that the real one lacks, and can choose the wrong order."], "structure": {"cell": {"a": 10.956}, "sites": [["Mn", "4a", 0, 0, 0], ["Mn", "8c", 0.25, 0.25, 0.25], ["Ni", "32f", 0.3828, 0.3828, 0.3828], ["Ni", "48h", 0, 0.1745, 0.1745], ["P", "24e", 0.2644, 0, 0]], "relaxed_in": "r²SCAN", "starting_structure": "a calculated one from the Materials Project"}, "values": {"filled_shells": {"Mn 3d": {"electrons_per_atom": 5.5, "centre_eV": -3.17, "lower_mark_eV": -4.4, "upper_mark_eV": -1.3}, "Ni 3d": {"electrons_per_atom": 8.9, "centre_eV": -2.28, "lower_mark_eV": -4.3, "upper_mark_eV": -0.8}, "P 3p": {"electrons_per_atom": 3.8, "centre_eV": -6.26, "lower_mark_eV": -7.9, "upper_mark_eV": -2.9}}, "states_at_the_fermi_level_per_eV_per_atom": 0.23, "mean_states_per_eV_per_atom_in_ranges_from_the_fermi_level": {"−1.5 to 0 eV": 1.29, "−0.3 to 0 eV": 0.37, "0 to 0.3 eV": 0.37, "0 to 1.5 eV": 0.41}, "shares_at_the_fermi_level_percent": {"Ni 3d": 68, "P 3p": 9, "Mn 3d": 5, "the rest": 18}, "states_at_the_fermi_level_per_eV_per_atom_of_its_element": {"Mn 3d": 0.12, "Ni 3d": 0.23, "P 3p": 0.098}}, "ground_state": {"method": "r²SCAN", "program": "our DFT code", "energy_above_hull_meV_per_atom": 0, "magnetic_order": "ferromagnetic"}, "notes_on_the_results": {"notes": ["Within 1.5 eV of the Fermi level the density of states, per eV and atom and averaged over about 0.1 eV, is highest (2.26) at −0.80 eV. Within 1.5 eV of the Fermi level it is lowest (0.22) at −0.05 eV."]}, "run_times": {"this_property": ["Our DFT code, r²SCAN single point with density of states (29 atoms, 6×6×6 k-mesh, 11×11×11 k-mesh for the density of states, spin-polarised): 97 s on 16 vCPUs (AMD EPYC)."]}}